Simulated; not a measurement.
{"formula": "V6FeIn", "space_group": "Pm-3", "property": "relaxed structure and formation energy", "method": {"name": "r²SCAN", "program": "dft", "known_error": "On magnetic metals in our tests, it missed measured formation enthalpies by 0.08 eV per atom and volumes by 2% on average. Its competing phases and elements may have used any of our builds. Put on one zero, their energies agreed within 0.13 meV per atom in nine of ten, but about one magnetic run in fifty ended in another state."}, "notes": ["A learned potential took the relaxation's first steps, and DFT finished it. No distortion of lower symmetry was looked for, except any that an order of spins or orbitals brings, so the crystal may be unstable against one.", "The hull is built from a list of measured and predicted phases of these elements, in the same method. Most of those were relaxed by a learned potential and then loosely by DFT, which in a few left the potential's cell as it was.", "In our tests the cohesive energies of 22 transition metals missed by 0.4 eV per atom on average, and a compound carries its elements' errors in proportion.", "The states at the Fermi level are averaged over about 0.1 eV.", "Our list of phases has no other structure of this formula, so none was compared.", "r²SCAN puts the magnetic metals Cr, Fe and Co too low in energy beside many of their compounds, so one that has been made can seem unstable, most of all where that element is among its competing phases. In our tests, the formation energies of CoSb, Co₂P, Zr₂Co, HfCo₂, FeGe, FeSi and Cr₃Si lay about 0.1 to 0.2 eV per atom above measured ones, but those of Pt's alloys with Cr or Fe (CrPt₃, FePt, FePt₃ and Fe₃Pt) lay about as far below.", "r²SCAN can give a metal moments that are too large, or that the real one lacks, and can choose the wrong order."], "values": {"formation_energy_eV_per_atom": 0.044, "energy_above_hull_meV_per_atom": 109, "cohesive_energy_eV_per_atom": 4.34, "band_gap_eV": 0.0, "states_at_fermi_level_per_eV_per_atom": 0.67, "unenhanced_sommerfeld_coefficient_mJ_per_K2_per_mol_of_atoms": 1.57, "density_g_per_cm3": 7.11, "volume_Å3_per_atom": 13.9, "magnetic_order": "ferrimagnetic", "kind_of_order_is_decided_in_this_method": true, "net_moment_μB_per_formula_unit": 1.01, "dimensions_of_bonding": 3, "is_polar": false, "nearest_neighbours_Å": {"V–V": 2.26, "V–Fe": 2.66, "V–In": 2.72}, "neighbours": {"V": "10 V (1 at 2.26, 1 at 2.55 and 8 at 2.95 Å), 2 Fe at 2.66 Å and 2 In at 2.72 Å", "Fe": "12 V at 2.66 Å [distorted icosahedron]", "In": "12 V at 2.72 Å [icosahedron]"}, "lowest_mixture_of_other_formulas": [{"formula": "V17Fe", "space_group": "Cmmm", "share_of_atoms": 0.418, "formation_energy_eV_per_atom": -0.027, "structure_is_from": "our own calculations"}, {"formula": "V3Fe", "space_group": "P4/mmm", "share_of_atoms": 0.407, "formation_energy_eV_per_atom": -0.085, "structure_is_by_analogy": true}, {"formula": "V2In5", "space_group": "P4/mbm", "share_of_atoms": 0.175, "formation_energy_eV_per_atom": -0.106, "structure_is_by_analogy": true}], "energy_above_that_mixture_meV_per_atom": 109}, "structure": {"cell": {"a": 4.808}, "sites": [["V", "6f", 0.2345, 0, 0.5], ["Fe", "1a", 0, 0, 0], ["In", "1b", 0.5, 0.5, 0.5]], "relaxed_in": "r²SCAN", "before_relaxation": {"source": "a guess, made by putting other elements into a known structure and scaling its cell", "space_group": "Pm-3", "cell": {"a": 4.763}, "sites": [["V", "6f", 0.2411, 0, 0.5], ["Fe", "1a", 0, 0, 0], ["In", "1b", 0.5, 0.5, 0.5]]}}, "notes_on_the_results": {"notes": ["The formation energy is relative to bcc V, ferromagnetic bcc Fe and tetragonal In."]}, "run_times": {"relaxation_and_ground_state": ["The learned potential PET-OMat, first guess at the structure, which DFT may not use (8 atoms): 11 s on 4 vCPUs (AMD EPYC).", "r²SCAN single point, 3 runs (8 atoms, spin-polarised): from 13 s (5×5×5 k-mesh) to 95 s (250 k-points, light settings) on 4 vCPUs (AMD EPYC), summing to 3.3 min.", "r²SCAN relaxation, 2 runs (spin-polarised): 9 s (8 atoms, 432 k-points, 5 steps) and 28 s (16 atoms, 6×6×6 k-mesh, 7 steps) on 16 vCPUs (AMD EPYC).", "r²SCAN single point, 10 runs (8 atoms): from 7 s (250 k-points, light settings) to 29 s (250 k-points, spin-polarised, light settings) on 4 vCPUs (AMD EPYC), summing to 2.7 min.", "r²SCAN single point, 8 runs (16 atoms, spin-polarised): from 5 s (5×5×5 k-mesh, light settings) to 22 s (216 k-points, light settings) on 16 vCPUs (AMD EPYC), summing to 1.8 min.", "r²SCAN single point with band energies (8 atoms, 864 k-points, bands at 121 k-points, spin-polarised): 13 s on 16 vCPUs (AMD EPYC).", "Together these used 66 vCPU-minutes."]}}